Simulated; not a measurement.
{"formula": "BiIn4SnS8", "space_group": "R3m", "property": "plasma frequency and Fermi velocity", "method": {"name": "r²SCAN+rVV10", "program": "The DFT code and BoltzTraP2 26.3.1", "known_error": "In our tests on 28 metals, its plasma frequencies missed the measured ones by 13% in the median and were mostly too high, most of all in the magnets Fe and FeSn, at 1.7 and 2.6 times the measured."}, "notes": ["BoltzTraP2 interpolated the bands from 80 irreducible k-points. The sums over the Fermi surface are at 300 K, without spin–orbit coupling. The plasma frequency is Drude's, unscreened. All electrons are taken to have one mean free path λ, which isn't calculated. Correlations that make electrons heavier are left out."], "structure": {"cell": {"a": 7.706, "c": 20.819}, "sites": [["Bi", "3a", 0, 0, 0], ["In", "3a", 0, 0, 0.3701], ["In", "9b", 0.1669, 0.8331, 0.8343], ["Sn", "3a", 0, 0, 0.632], ["S", "3a", 0, 0, 0.2348], ["S", "3a", 0, 0, 0.7742], ["S", "9b", 0.1579, 0.8421, 0.0918], ["S", "9b", 0.1752, 0.8248, 0.5743]], "relaxed_in": "r²SCAN+rVV10", "starting_structure": "a calculated one from the Alexandria database"}, "values": {"plasma_frequency_eV": 2.13, "rms_fermi_velocity_1e5_m_per_s": 5.14, "resistivity_times_mean_free_path_1e-16_ohm_m2": 57.1, "lowest_plasma_frequency_eV": 1.75, "highest_plasma_frequency_eV": 2.74, "resistivity_times_mean_free_path_along_best_axis_1e-16_ohm_m2": 37.6, "resistivity_times_mean_free_path_along_worst_axis_1e-16_ohm_m2": 77.0}, "ground_state": {"method": "r²SCAN+rVV10", "program": "dft", "energy_above_hull_meV_per_atom": 109, "magnetic_order": "none"}, "notes_on_the_results": {"notes": ["The plasma frequency is 1.75 eV in the ab plane and 2.74 along c, with a root mean square of 2.13. On their own k-mesh, these sums have 0.17 states per eV and atom at the Fermi level.", "The resistivity times λ is 77.0 × 10⁻¹⁶ Ω m² in the ab plane and 37.6 along c, with a harmonic mean of 57.1."]}, "run_times": {"this_property": ["r²SCAN+rVV10 single point with band energies, 3 runs (14 atoms, 5×5×5 k-mesh): from 13 s (bands at 32 k-points) to 37 s (bands at 320 k-points) on 16 vCPUs (AMD EPYC), summing to 64 s.", "BoltzTraP2, band interpolation and Boltzmann transport, 2 runs (14 atoms, 4 bands): 3 s (32 irreducible k-points) and 3 s (80 irreducible k-points) on 4 vCPUs (AMD EPYC).", "Together these used 17 vCPU-minutes."]}}